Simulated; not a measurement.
{"formula": "LaVO4", "space_group": "P2_1/c", "property": "surface energy and band edges", "of": {"face": "(0 0 1)", "termination": "O, with 2 O at 0.67 Å beneath it as cut"}, "method": {"name": "r²SCAN on a slab, with HSE06 for the band edges that are marked so", "program": "dft", "known_error": "In our tests on ten faces, ionisation energies were on average 0.4 eV off in HSE06 and 0.8 in r²SCAN, and up to 1.1 and 1.7 too low (MgO), and seven faces' affinities 0.3 and 0.4 eV off on average, and up to 0.9 and 1.2; the surface energy is untested."}, "notes": ["The band edges are the crystal's own, and leave out the face's states in the gap.", "The cut breaks 12.2 La–O (2.50 to 2.67 Å) bonds per nm², for the two new faces together.", "The slab is bare and stoichiometric. A learned potential (PET-OMat) chose its cut and starting positions, from which r²SCAN relaxed it, with its middle held. A reconstruction may have been missed.", "The remaining notes are on the crystal's structure and ground state.", "A real form can lie above another if it is made at high pressure or temperature. DFT can also misrank two forms, as r²SCAN puts rutile above anatase, and hcp Co above bcc.", "In our tests on thirteen oxides of pentavalent V, the gap in r²SCAN was from 13% narrower than the measured one to 30% wider, and more often wider."], "caution": "The crystal's structure or ground state is in some doubt; see the notes after the results.", "values": {"surface_energy_J_per_m2": 0.57, "ionisation_energy_eV": 7.8, "electron_affinity_eV": 3.87, "ionisation_energy_hse06_eV": 8.53, "electron_affinity_hse06_eV": 3.38, "gap_at_face_eV": 3.63, "filled_surface_states_above_valence_top_eV": 0.31, "tensile_surface_stress_averaged_over_directions_N_per_m": 1.7, "outer_atoms_move_out_from_slab_middle_A": {"O": -0.08}}, "structure": {"cell": {"a": 6.724, "b": 7.29, "c": 8.4, "beta": 125.73}, "sites": [["La", "4e", 0.1756, 0.1564, 0.2781], ["V", "4e", 0.3138, 0.6649, 0.1988], ["O", "4e", 0.1116, 0.6562, 0.6141], ["O", "4e", 0.1814, 0.0016, 0.7541], ["O", "4e", 0.3424, 0.6054, 0.0181], ["O", "4e", 0.391, 0.2202, 0.1183]], "relaxed_in": "r²SCAN", "starting_structure": "a measured one from the Crystallography Open Database", "slab": {"atoms": 72, "thickness_A": 20.5, "surface_cell": {"a": 6.72, "b": 7.29, "gamma": 90.0}}}, "ground_state": {"method": "r²SCAN", "program": "dft", "energy_above_hull_meV_per_atom": 10, "magnetic_order": "none"}, "notes_on_the_results": {"notes": ["The remaining notes are on the crystal's structure and ground state.", "The crystal lies 10 meV per atom above another structure of this formula, one from the Materials Project in space group I4_1/amd."]}, "run_times": {"this_property": ["The learned potential PET-OMat, first guess at the structure, which DFT may not use (24 atoms): 11 s on 4 vCPUs (AMD EPYC).", "The learned potential PET-OMat, screening and relaxations of candidate slabs, 3 runs (at most 128 atoms): from 2.4 min (1 face) to 11 min (16 faces) on 16 vCPUs (AMD EPYC), summing to 18 min.", "r²SCAN relaxation in a fixed cell, 6 runs (cell with vacuum): from 30 s (48 atoms, 9 k-points, 8 steps) to 2.3 min (192 atoms, 3 k-points, 7 steps) on 16 vCPUs (AMD EPYC), summing to 6.6 min.", "r²SCAN single point, 9 runs (cell with vacuum): from 9 s (48 atoms, 4 k-points) to 1.9 min (192 atoms, 6 k-points) on 16 vCPUs (AMD EPYC), summing to 5.6 min.", "r²SCAN single point, 3 runs (24 atoms): from 11 s (30 k-points) to 28 s (66 k-points) on 4 vCPUs (AMD EPYC), summing to 56 s.", "r²SCAN single point with band energies, 3 runs (cell with vacuum): from 51 s (72 atoms, 9 k-points, bands at 20 k-points) to 4.7 min (192 atoms, 6 k-points, bands at 10 k-points) on 16 vCPUs (AMD EPYC), summing to 7.1 min.", "r²SCAN single point with band energies, 2 runs (24 atoms, bands at 1 k-point): 11 s (20 k-points) and 12 s (3×3×3 k-mesh) on 4 vCPUs (AMD EPYC).", "HSE06 single point with band energies (24 atoms, 20 k-points, bands at 3 k-points): 29 s on 16 vCPUs (AMD EPYC).", "HSE06 single point, unfinished (72 atoms, 4 k-points, cell with vacuum): 5.0 h on 16 vCPUs (AMD EPYC).", "HSE06 single point (48 atoms, 4 k-points, cell with vacuum): 20 min on 16 vCPUs (AMD EPYC).", "HSE06 single point (120 atoms, 2 k-points, cell with vacuum): 61 min on 32 vCPUs (AMD EPYC).", "Together these used 128 vCPU-hours.", "These runs were for 3 cuts of its faces together."]}}